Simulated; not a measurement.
{"formula": "CaGeO3", "space_group": "Pnma", "property": "the elastic constants, and the bulk, shear and Young's moduli", "method": {"name": "small strains, starting from the crystal as relaxed in MS2", "program": "VASP 6.6.1", "run_in": "MS2", "as_run": ["VASP strained the relaxed crystal, in MS2."], "in_general": "The cell is strained slightly along each independent direction, its atoms are relaxed, and the elastic constants are read from the stresses, in the ground state's own method and magnetic order. The moduli are Hill's means for a dense polycrystal at 0 K. They say how a perfect crystal gives at first, and nothing of when it yields or breaks. Our DFT code, VASP or ABINIT gives the forces and stresses, and our own scripts fit the constants to them. Outside our DFT code they also relax the atoms, and they correct VASP's stress for its cutoff."}, "notes": ["VASP strained the relaxed crystal, in MS2."], "values": {"bulk_modulus_in_GPa": 189, "shear_modulus_in_GPa": 110, "Young's_modulus_in_GPa": 276}, "structure": {"cell": {"a": 5.278, "b": 7.44, "c": 5.258}, "sites": [["Ca", "4c", 0.0351, 0.25, 0.4931], ["Ge", "4a", 0, 0, 0], ["O", "4c", 0.4882, 0.25, 0.5676], ["O", "8d", 0.2147, 0.5351, 0.7137]], "relaxed_in": "MS2", "starting_structure": "a calculated one from the Materials Project"}, "notes_on_the_results": {"notes": ["Elastic constants in GPa (atoms relaxed under strains of about 1%, x along a and y in the plane of a and b): C₁₁ = 320, C₁₂ = 120, C₁₃ = 107, C₂₂ = 316, C₂₃ = 141, C₃₃ = 330, C₄₄ = 128, C₅₅ = 89.7, C₆₆ = 143.", "A polycrystal, by Hill's mean: bulk modulus 189 GPa, shear modulus 110 GPa, Young's modulus 276 GPa, Poisson's ratio 0.26."]}, "run_times": {"this_calculation": ["The learned potential PET-OMat, finite-difference Hessian to precondition DFT's relaxation, 7 runs (20 atoms): 13 to 14 s each on 4 vCPUs (AMD EPYC), summing to 92 s.", "VASP, MS2 relaxation in a fixed cell for the elastic constants, 7 runs (20 atoms, 96 k-points): from 6.4 min (2 steps) to 18 min (3 steps) on 16 vCPUs (AMD EPYC), summing to 78 min.", "Together these used 21 vCPU-hours."]}}